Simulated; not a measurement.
{"formula": "BaCaAg2Au2", "space_group": "P-3m1", "property": "orbital make-up of the electronic states", "method": {"name": "r²SCAN, with Löwdin's projections of the states", "program": "our DFT code", "known_error": "In our tests on 61 crystals, our DFT code and VASP agreed within 0.05 eV on a centre and 1 point on a share nine times in ten, but another choice of orbitals often changes a share by 10 to 60% of itself, and typically moves a centre by 0.1 eV, or by 0.3 for an early metal's d and 0.7 for a metal's p."}, "notes": ["Our DFT code projects the states on free atoms' orbitals, made orthogonal by Löwdin's method, and our own script averages over energy, so counts and shares are approximate.", "A shell's centre is the mean energy of the middle 80% of its filled states, over all its element's atoms, and its marks are the means around their 10% and 90% points. Its count includes its share of the bonds, so a formally empty shell has one too.", "Energies are from the Fermi level, and states are counted down to −12 eV, or −17 for Ba 5p. A shell may have gaps between its marks, so its centre is a mean and needn't be a level. Weight in a distant band can pull a mark far out, and the centre too.", "Densities of states are of both spins, and are converged to about 5%, except beside narrow peaks and in dips. Those at the Fermi level are averaged over about 0.1 eV, so beside a steep edge they take in its tail.", "The empty d shells of Ba and Ca are projected on for the shares, and not for the counts.", "The d shells of Ba and Ca are wide enough to take in part of the neighbours' states, so their weight at the Fermi level can be too high.", "These states are calculated without spin–orbit coupling, which would split Au 5d and Ba 5p."], "caution": "Some of these results are doubtful; see the notes after them.", "values": {"filled_shells": {"Ba 5p": {"electrons_per_atom": 6.0, "centre_eV": -14.12, "lower_mark_eV": -14.2, "upper_mark_eV": -14.0}, "Ag 4d": {"electrons_per_atom": 9.9, "centre_eV": -4.9, "lower_mark_eV": -5.8, "upper_mark_eV": -3.6}, "Au 5d": {"electrons_per_atom": 9.8, "centre_eV": -4.48, "lower_mark_eV": -5.6, "upper_mark_eV": -3.5}}, "states_at_the_fermi_level_per_eV_per_atom": 0.3, "mean_states_per_eV_per_atom_in_ranges_from_the_fermi_level": {"−1.5 to 0 eV": 0.29, "−0.3 to 0 eV": 0.27, "0 to 0.3 eV": 0.35, "0 to 1.5 eV": 0.62}, "shares_at_the_fermi_level_percent": {"Ba 5d": 24, "Ca 3d": 13, "Au 5d": 4, "Ag 4d": 2, "the rest": 57}, "states_at_the_fermi_level_per_eV_per_atom_of_its_element": {"Ba 5d": 0.42, "Ca 3d": 0.23, "Ag 4d": 0.021, "Au 5d": 0.035}}, "structure": {"cell": {"a": 4.781, "c": 7.802}, "sites": [["Ba", "1a", 0, 0, 0], ["Ca", "1b", 0, 0, 0.5], ["Ag", "2d", "1/3", "2/3", 0.3017], ["Au", "2d", "1/3", "2/3", 0.7081]], "relaxed_in": "r²SCAN", "starting_structure": "a calculated one from the Alexandria database"}, "ground_state": {"method": "r²SCAN", "program": "our DFT code", "energy_above_hull_meV_per_atom": 10, "magnetic_order": "none"}, "notes_on_the_results": {"notes": ["Within 1.5 eV of the Fermi level the density of states, per eV and atom and averaged over about 0.1 eV, is highest (1.01) at +1.20 eV. Within 1.5 eV of the Fermi level it is lowest (0.26) at −0.15 eV.", "The rest of the states lies in shells that aren't named, such as most elements' outer s, or in no orbital, as between the atoms. At the Fermi level it is so large that the named shells are a poor description. Most metals' empty p shells aren't projected on, so their neighbours' counts and shares take in part of that weight."]}, "run_times": {"this_property": ["Our DFT code, r²SCAN single point with density of states, 2 runs (6 atoms, 405 k-points, 2,304-point k-mesh for the density of states): 12 to 16 s each on 16 vCPUs (AMD EPYC).", "Of these, the runs added for the analysis of the shells (methods run: r²SCAN) used 3.2 vCPU-minutes.", "Of these, the runs added for the analysis of the Fermi level (methods run: r²SCAN) used 4.3 vCPU-minutes.", "A calculation may also rest on runs that weren't added for it."]}}